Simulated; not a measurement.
{"formula": "MgAl2TiO6", "space_group": "R3", "property": "point defect", "of": {"defect": "Co on Mg's site"}, "method": {"name": "r²SCAN supercell at one k-point, searched from several starting structures in PBEsol, relaxed in VASP, given its energies by single points in our DFT code, corrected for its size, and set against HSE06's band edges", "program": "VASP 6.6.1 for the supercells' structures, with our DFT code for their energies, our DFT code for the band edges and the permittivity, and pydefect 0.10.1 for the correction", "known_error": "Twenty-nine levels of Ti to Cu, nearly all in tetrahedral semiconductors, were 0.2 eV from measured ones on average, but both in gaps of over 3.5 eV were 0.8 too high; formation energies were 0.5 eV off for Schottky and Frenkel pairs, nearly all in halides, and a like calculation of neutral oxygen vacancies was 0.8 eV off. All those tests but the oxygen vacancies' had VASP's energies for the supercells, and not our DFT code's. The cells weren't relaxed again in our DFT code, which would usually change the energies only slightly. A capture's relaxation and emission peak are more sensitive to that."}, "notes": ["Charges from +3 to −1 were calculated, in a supercell of 80 atoms whose images lie 9.8 Å apart. There, at one mean-value k-point, away from Γ, VASP relaxed 23 defect structures with PBEsol, and then, with r²SCAN, the best at each charge that the defect held. A relaxation stops, often at its first step in the second functional, once it is predicted to gain under 4 meV more in the first or 8 meV in the second, and that gain is counted. One that runs out of steps may have up to 50 meV left. The size correction (after Kumagai and Oba) uses a static permittivity of 13.8 to 15.0 by axis.", "Where Co has a partly filled d or f shell, its levels are less sure, since r²SCAN misplaces such a shell.", "The remaining notes are on the crystal's structure and ground state.", "In a wide-gap oxide of Ti, V, Nb, Ta, Mo or W, the gap in r²SCAN is typically 0 to 15% below the measured edge of absorption, by our tests."], "caution": "Some of these results are doubtful; see the notes after them.", "structure": {"cell": {"a": 4.918, "c": 13.263}, "sites": [["Mg", "3a", 0, 0, 0], ["Al", "3a", 0, 0, 0.2132], ["Al", "3a", 0, 0, 0.7088], ["Ti", "3a", 0, 0, 0.5036], ["O", "9b", 0.03, 0.3474, 0.7814], ["O", "9b", 0.0552, 0.7004, 0.2782]], "relaxed_in": "r²SCAN", "starting_structure": "a calculated one from the Alexandria database"}, "values": {"host_band_gap_eV": 5.24, "stable_charges": [3, 2, 1, 0, -1], "transition_levels": [{"charges": "+3/+2", "above_valence_band_eV": 0.48, "below_conduction_band_eV": 4.76}, {"charges": "+2/+1", "above_valence_band_eV": 1.28, "below_conduction_band_eV": 3.96}, {"charges": "+1/0", "above_valence_band_eV": 2.59, "below_conduction_band_eV": 2.65}, {"charges": "0/-1", "above_valence_band_eV": 4.64, "below_conduction_band_eV": 0.6}], "formation_energy_with_fermi_level_at_valence_band_top_eV": {"+3": -4.19, "+2": -3.71, "+1": -2.42, "0": 0.17, "-1": 4.8}, "formation_energy_with_fermi_level_in_mid_gap_eV": 0.17, "growth_for_these_energies": {"favours_the_defect": "most", "chemical_potentials_from_elements_at_0_K_eV": {"Co": 0.0, "Mg": -3.74}, "in_equilibrium_with": ["the phases into which the crystal would decompose, in its place", "solid MgAl₂O₄ from the Materials Project", "solid CoAl₂O₄ from the Materials Project"]}, "unpaired_electrons": {"+3": 2, "+2": 1, "+1": 0, "0": 3, "-1": 2}, "capture_of_a_carrier": {"charge_before": 2, "captures": "electron", "zero_phonon_line_eV": 3.96, "relaxation_energy_eV": null, "mean_phonon_energy_meV": null, "huang_rhys_factor": null, "classical_barrier_to_nonradiative_capture_eV": null, "emission_peak_if_radiative_eV": null, "emission_width_at_300_K_eV": null}}, "ground_state": {"method": "r²SCAN", "program": "our DFT code", "energy_above_hull_meV_per_atom": 46, "magnetic_order": "none"}, "notes_on_the_results": {"notes": ["Aligned by the mean electrostatic potential, HSE06's valence-band top lies 0.80 eV below r²SCAN's, and its conduction-band bottom 0.55 eV above r²SCAN's, whose gap is 3.89 eV with the supercell's settings. Unless it is said below, a deep level stays put while those edges move, so its depth changes by that edge's shift.", "The formation energies and levels are from single points in our DFT code with r²SCAN, at the same k-point, on the structures that VASP relaxed: the perfect cell's and the defect's at charges of +3, +2, +1, 0 and −1. The elements' energies are our DFT code's too, as the chemical potentials are. The structures, the spins, the orbitals that decide which states count and the relaxation that follows a capture are VASP's. So are r²SCAN's own gap and band edges above, and the energy by which the perfect crystal traps a carrier, which therefore compares only roughly with the energies here.", "At a charge of +1, it has 6 O at 1.96 Å, where Mg had 6 O at 2.00 to 2.16 Å. At a charge of 0, with three unpaired electrons and 90% of the atoms' spin on one Co, it has 6 O at 2.00 to 2.18 Å, where Mg had 6 O at 2.00 to 2.16 Å. At a charge of +2, with one unpaired electron and 84% of the atoms' spin on one Co, it has 6 O at 1.88 to 1.96 Å, where Mg had 6 O at 2.00 to 2.16 Å. At a charge of +3, with two unpaired electrons and 59% of the atoms' spin on one Co, it has 6 O at 1.82 to 1.95 Å, where Mg had 6 O at 2.00 to 2.16 Å. At a charge of −1, with two unpaired electrons and 86% of the atoms' spin on one Co, it has 6 O at 2.06 to 2.13 Å, where Mg had 6 O at 2.00 to 2.16 Å.", "These energies put the crystal 46 meV per atom above its competing phases of other formulas, so it is taken as level with them, which narrows the chemical potentials' range or fixes them.", "At a charge of +2 the defect can capture an electron from the conduction-band bottom, which frees 3.96 eV. The energy that the atoms then give to phonons is too sensitive to the small forces that were left on the initial structure, so it isn't given, and nor is what follows from it. Any error in HSE06's gap passes into these energies. Transitions within Co's own d or f shells weren't calculated. The electron is taken from its band's edge, though by this method it first traps itself in this crystal, by 0.86 eV, which would lower the zero-phonon line by as much.", "O₂ is taken as no richer than at 1000 K and 1 bar, and all else is at 0 K. With the Fermi level less than 2.42 eV above the valence-band top, or less than 0.44 eV below the conduction-band bottom, its energy is below zero, so it would form until it had pushed the Fermi level back.", "The level (+3/+2) lies inside r²SCAN's own valence band, and would leave the gap if it moved with that edge to HSE06's. By this method, the last hole at a charge of +3 is bound hardly more deeply, if at all, than one that traps itself in the perfect crystal, which gains 0.71 eV with its self-interaction avoided. So it may belong or pass to the host, and that charge may not be stable. By this method, the last electron at a charge of −1 is bound hardly more deeply, if at all, than one that traps itself in the perfect crystal, which gains 0.86 eV with its self-interaction avoided. So it may belong or pass to the host, and that charge may not be stable. Only the nearest neighbours are listed, so longer bonds may be left out. In such a compound of Ti, HSE06's gap may be too wide as well as too narrow, and the levels' depths err with it. The edges' error also passes into the formation energies of charged states, and of those with a shallow or localised carrier."]}, "run_times": {"this_property": ["Our DFT code, r²SCAN single point (10 atoms, 100 k-points): 6 s on 4 vCPUs (Intel Xeon).", "Our DFT code, HSE06 single point with band energies (10 atoms, 4×4×4 k-mesh, bands at 2 k-points): 18 s on 16 vCPUs (Intel Xeon).", "Our DFT code, r²SCAN single point with band energies (10 atoms, 6×6×6 k-mesh, bands at 4 k-points): 11 s on 4 vCPUs (Intel Xeon).", "Our DFT code, r²SCAN DFPT Γ-point phonons, permittivity and Born charges with their ground state (10 atoms, 100 k-points, further k-points of its own for the field's response): 15 s on 16 vCPUs (Intel Xeon).", "pydefect, finite-size charge corrections, 28 runs: 2 to 3 s each on 4 vCPUs, summing to 63 s.", "Our DFT code, r²SCAN single point, 6 runs (80 atoms, 1 k-point): from 42 s to 2.2 min (spin-polarised, charged cell) on 4 vCPUs (Intel Xeon), summing to 8.7 min.", "Its runs, timed or not, include those on the perfect crystal, and any on an element, but not those behind its hull of competing phases."]}}